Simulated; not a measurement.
{"formula": "Ni2Ir", "space_group": "Cmcm", "property": "magnetocrystalline anisotropy and orbital moments", "method": {"name": "r²SCAN with spin–orbit coupling, in the projected form, by second variation, summed by tetrahedra", "program": "dft", "known_error": "On 20 ferromagnetic metals in our tests, given their measured structures and orders, it had the measured easy direction for 16 and the anisotropy constant within a factor of two for 10, but another order can reverse its sign. r²SCAN has no unique form for spins that can tilt. On 60 random magnets with small cells, in the DFT code but with smearing, older PAW data and coarser k-meshes, the spin–orbit part in its multicollinear form, which we trust less, differed from the projected form's by a median of 21%, and had the other sign for 6. In the projected form, second variation came within 10% of self-consistent runs for 56 of the 58 of those that had both."}, "notes": ["The anisotropy field is 2K/M, the magnetic hardness is √(K/μ₀M²), and the bound on the energy product is for a coercivity as large as that field.", "With so heavy an element, second variation can be a third off a self-consistent result.", "The anisotropy is for 0 K, and includes the dipolar energy. We haven't tested the orbital moments against measurements.", "An element's sites are numbered as they come in the structure.", "The remaining notes are on the crystal's structure and ground state.", "r²SCAN can give a metal moments that are too large, or that the real one lacks, and can choose the wrong order."], "values": {"anisotropy_constant_MJ_per_m3": 9.09, "anisotropy_energy_meV_per_magnetic_atom": 0.68, "easy_axis": "a", "hard_axis": "c", "direction_is_clear_of_the_k_point_error": true, "anisotropy_field_T": 35, "magnetic_hardness_parameter": 5.2, "bound_on_the_energy_product_kJ_per_m3": 84, "spin_magnetisation_T": 0.65, "orbital_moments_μB": {"spins along a": {"Ni1": 0.05, "Ni2": 0.045, "Ir": 0.085}, "spins along b": {"Ni1": 0.033, "Ni2": 0.046, "Ir": 0.078}}}, "structure": {"cell": {"a": 3.611, "b": 10.932, "c": 3.621}, "sites": [["Ni", "4c", 0, 0.0852, 0.25], ["Ni", "4c", 0, 0.7518, 0.25], ["Ir", "4c", 0, 0.4137, 0.25]], "relaxed_in": "r²SCAN", "starting_structure": "a calculated one from the Alexandria database"}, "ground_state": {"method": "r²SCAN", "program": "dft", "energy_above_hull_meV_per_atom": 47, "magnetic_order": "ferromagnetic"}, "notes_on_the_results": {"notes": ["Spin–orbit coupling is added to the collinear state by second variation. In r²SCAN the spin moments within atomic spheres are Ni1 0.69, Ni2 0.81, Ir 0.58 μB. The magnetic atoms are taken to be those of Ni1, Ni2 and Ir.", "The easiest direction is a. Spins along b cost 0.68 meV per magnetic atom more, and along c, the hardest, 0.95. The barrier between the first two is K = 9.09 MJ/m³, to within about 0.44 from the k-points and how they are summed.", "In meV per magnetic atom, the energy along b less that along a is made of +0.74 from spin–orbit coupling in second variation with smearing, −0.07 from removing the smearing and +0.00 from the dipolar fields between the atoms (without a sample's shape). Half the change in each element's spin–orbit energy is Ni +0.10, Ir +0.55. That splits what two elements cause together equally between them, and would add up to the first part if second order were exact.", "Orbital moments are means over a site's atoms, projected on orthogonalised (Löwdin) atomic orbitals, in second variation, and positive where parallel to the atom's spin.", "The dipolar part is summed over the spin density of the run without spin–orbit coupling. It leaves out each atom's field on itself, taking an atom to be all the points that lie nearest to it.", "In its projected form, r²SCAN sees the spin density only along the direction that is being tested, so a tilt of the spins away from that direction has no exchange field.", "The finest k-mesh has 4,608 points. The directions' energies are summed on it by tetrahedra, which have no smearing but converge more slowly with the k-mesh. The density, the spin and orbital moments and the elements' shares have a Gaussian smearing of 0.1 eV. The PAW data and the cutoff, of 627 eV, are the defaults of the DFT code."]}, "run_times": {"this_property": ["r²SCAN single point (6 atoms, 576 k-points, spin-polarised): 22 s on 4 vCPUs (Intel Xeon).", "NumPy and SciPy, dipolar sum over the spin density: 3 s on 4 vCPUs (Intel Xeon).", "r²SCAN single point with force-theorem magnetic anisotropy, continued from the converged state (6 atoms, 576 k-points, 4,608-point k-mesh for the non-self-consistent bands, spin-polarised): 3.1 min on 4 vCPUs (Intel Xeon).", "Together these used 14 vCPU-minutes."]}}